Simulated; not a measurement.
{"formula": "LaScAu4Zn2", "space_group": "R-3m", "property": "electric field gradients and quadrupole couplings", "method": {"name": "r²SCAN", "program": "dft", "known_error": "These runs use's own PAW data, which differ from the ground state's."}, "notes": ["The gradients are for atoms at rest. Vzz is the tensor's principal value of largest size. A coupling is the size of eQVzz/h, for the isotope's tabulated quadrupole moment Q (Stone, IAEA, INDC(NDS)-0833, 2021). A site's number counts its element's sites in the structure's order.", "Spin–orbit coupling is left out, which can move the gradients at and beside Au. In our tests it moved some heavy elements' by next to nothing, and Bi's in Bi₂Se₃ by over half."], "caution": "Some of these results are doubtful; see the notes after them.", "values": {"sites": {"La": {"Vzz_1e21_V_per_m2": -4.39, "asymmetry": 0.0, "isotope": "139La", "quadrupole_coupling_size_MHz": 21.8, "highest_NQR_line_MHz": 4.68}, "Sc": {"Vzz_1e21_V_per_m2": 0.06, "asymmetry": 0.0, "isotope": "45Sc", "quadrupole_coupling_size_MHz": 0.342, "highest_NQR_line_MHz": 0.073}, "Au1": {"Vzz_1e21_V_per_m2": 6.99, "asymmetry": 0.0, "Vzz_axis": "along c (towards a neighbouring Zn)", "isotope": "197Au", "quadrupole_coupling_size_MHz": 92.4, "highest_NQR_line_MHz": 46.2}, "Au2": {"Vzz_1e21_V_per_m2": 17.3, "asymmetry": 0.0, "Vzz_axis": "along c (towards a neighbouring Sc)", "isotope": "197Au", "quadrupole_coupling_size_MHz": 229, "highest_NQR_line_MHz": 115}, "Zn": {"Vzz_1e21_V_per_m2": 4.11, "asymmetry": 0.0, "isotope": "67Zn", "quadrupole_coupling_size_MHz": 12.1, "highest_NQR_line_MHz": 3.64}}}, "structure": {"cell": {"a": 4.541, "c": 26.764}, "sites": [["La", "3a", 0, 0, 0], ["Sc", "3b", 0, 0, 0.5], ["Au", "6c", 0, 0, 0.124], ["Au", "6c", 0, 0, 0.3966], ["Zn", "6c", 0, 0, 0.2359]], "relaxed_in": "r²SCAN", "starting_structure": "a calculated one from the Alexandria database"}, "ground_state": {"method": "r²SCAN", "program": "dft", "energy_above_hull_meV_per_atom": 66, "magnetic_order": "none"}, "notes_on_the_results": {"notes": ["By Löwdin's projections in the DFT code, Au1's d orbitals hold 9.69 electrons, and dxy + dx²−y² − (dxz + dyz)/2 − dz² is −0.02, with z along the axis of Vzz; Au2's d orbitals hold 9.65 electrons, and dxy + dx²−y² − (dxz + dyz)/2 − dz² is +0.02, with z along the axis of Vzz. These counts move charge from anions to cations, so they compare only between sites with like neighbours, and to about 0.03 electron. A positive imbalance makes Vzz more positive, but uneven p orbitals, which aren't counted, often outweigh it.", "The gradient at Au1 and Au2 is less sure than the known error says. Those of linear gold(I) were 11 to 38% too small, and those of square-planar gold(III) up to 1.9 mm/s off, most of all where the measured one is near zero.", "At La, Sc and Zn, a coarser mesh of k-points may change the gradient by up to a quarter, or by 0.04 × 10²¹ V/m² where it is small."]}, "run_times": {"this_property": ["r²SCAN single point with electric field gradients (8 atoms, 2,700 k-points): 1.7 min on 4 vCPUs (Intel Xeon).", "r²SCAN single point with electric field gradients on a coarser k-mesh as a check (8 atoms, 1,372 k-points): 77 s on 4 vCPUs (Intel Xeon).", "r²SCAN single point (8 atoms, 578 k-points): 19 s on 4 vCPUs (AMD EPYC).", "Together these used 13 vCPU-minutes."]}}